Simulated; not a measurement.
{"formula": "LuPS4", "space_group": "P2_1/c", "property": "electronic permittivity and Born charges", "method": {"name": "HSE06 perturbation theory, with the ions held, on the structure from r²SCAN+rVV10", "program": "dft", "known_error": "In our tests of HSE06 on 19 crystals without moments, the electronic permittivity was typically 2% from the measured one, and at worst 35% too low."}, "notes": ["The indices and the reflectance, at normal incidence, hold well below the gap and above the vibrations, and the polarisability is by Clausius and Mossotti's relation. A single permittivity is a mean over directions, and the single index and the reflectance follow from the mean electronic permittivity. The principal indices are listed lowest first, and the birefringence is their spread.", "Tensors have x along a and y in the plane of a and b, and a Born tensor is that of the atom at its site's listed position, with a row for each direction of the field. An element's sites are numbered in the structure's order.", "The structure's stability wasn't tested in HSE06.", "The remaining notes are on the crystal's structure and ground state.", "The gap in r²SCAN+rVV10 is typically 20 to 30% too narrow, by our tests."], "caution": "Some of these results are doubtful; see the notes after them.", "values": {"electronic_permittivity": 4.75, "refractive_index": 2.18, "principal_refractive_indices": [2.001, 2.224, 2.302], "birefringence": 0.301, "reflectance_below_the_gap": 0.138, "electronic_polarisability_Å3_per_formula_unit": 18.2, "electronic_permittivity_tensor": [[4.31, 0, -0.55], [0, 4.94, 0], [-0.55, 0, 4.99]], "born_charges_e": [{"site": "Lu", "mean": 3.2, "tensor": [[2.67, 0.24, -1.08], [-0.01, 3.41, 0.24], [-0.87, 0.08, 3.53]]}, {"site": "P", "mean": 2.44, "tensor": [[1.78, -0.14, -0.53], [-0.37, 2.46, 0.07], [-0.79, 0.12, 3.08]]}, {"site": "S1", "mean": -1.46, "tensor": [[-1.44, 0.21, 0.44], [0.2, -1.41, 0.17], [0.45, 0.17, -1.54]]}, {"site": "S2", "mean": -1.43, "tensor": [[-0.78, 0.05, 0.41], [0.14, -2.02, 0.48], [0.3, 0.27, -1.51]]}, {"site": "S3", "mean": -1.39, "tensor": [[-0.93, -0.06, 0.45], [-0.09, -1.78, -0.27], [0.46, -0.09, -1.47]]}, {"site": "S4", "mean": -1.35, "tensor": [[-1.3, 0.21, 0.3], [0.28, -0.65, -0.12], [0.44, -0.21, -2.1]]}]}, "structure": {"cell": {"a": 8.128, "b": 6.43, "c": 12.464, "beta": 122.48}, "sites": [["Lu", "4e", 0.0608, 0.1761, 0.1662], ["P", "4e", 0.2009, 0.2272, 0.4661], ["S", "4e", 0.0871, 0.7332, 0.5894], ["S", "4e", 0.2346, 0.5439, 0.8917], ["S", "4e", 0.2547, 0.0522, 0.8696], ["S", "4e", 0.3738, 0.2458, 0.6556]], "relaxed_in": "r²SCAN+rVV10", "starting_structure": "a measured one from the Crystallography Open Database"}, "ground_state": {"method": "r²SCAN+rVV10", "program": "dft", "energy_above_hull_meV_per_atom": 0, "magnetic_order": "none"}, "notes_on_the_results": {"notes": ["Those differ slightly, which adds to the error of any difference between the runs, and can by itself fail a check.", "The field's k-mesh was a little too coarse. So HSE06's response is corrected by two thirds of the change that r²SCAN shows from that mesh to a converged one, since HSE06's electronic permittivity changed by about that share in our tests. Uncorrected, the mean electronic permittivity is 4.70.", "Light that passes straight through the layers has indices of 2.224 and 2.300, which differ by 0.077."]}, "run_times": {"this_property": ["HSE06 single point (24 atoms, 12 k-points): 18 s on 16 vCPUs (AMD EPYC).", "HSE06 DFPT permittivity and Born charges with their ground state (24 atoms, 12 k-points): 25 min on 32 vCPUs (Intel Xeon).", "r²SCAN DFPT permittivity and Born charges with their ground state (24 atoms, 12 k-points): 3.2 min on 16 vCPUs (Intel Xeon).", "r²SCAN DFPT permittivity and Born charges with their ground state (24 atoms, 36 k-points, further k-points of its own for the field's response): 66 s on 16 vCPUs (AMD EPYC).", "Together these used 15 vCPU-hours."]}}